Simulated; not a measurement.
{"series": "Core levels after adsorption of the methylchlorosilanes on bare β-Si₃N₄(0001)", "what_changes": "the number of Cl", "about": "These values are gathered from the members' own records, and the series may have further members that aren't given here. A pair of members is compared in the methods that have both. The methods disagree on it if two put it in opposite orders, each by more than any stated margin, and it's otherwise too close to tell if one is within that margin. Signs are counted likewise. A percentage is null where the mean size is within the margin. Agreement between methods doesn't show that they're right.", "quantities": [{"quantity": "Si 2p3/2 binding energy from the clean face's vacuum level, in eV", "methods_and_checks": ["Plane-wave PAW DFT in VASP 6.6.1, as the difference of total energies with and without a core hole, corrected on a surface for the hole's periodic images. Each functional takes the same structure, which r²SCAN+rVV10 in our DFT code relaxed, mostly from a learned potential's proposal. Each element's binding energies are tied to one measured line, so the functionals' agreement on their size shows little, and it's their changes between members that test them. The runs have a frozen core, and on our test molecules r²SCAN's 2p shifts of Al, Si, P and S were on average 6 to 7% larger than all-electron PySCF's, by up to 0.6 eV, and some metals' were off by as large a share or more. A small shift whose initial- and final-state parts nearly cancel can be off by a larger one. A member with unlike atoms of an element gives the sort that its note names. Unless the quantity names an element, that atom can be of another element from one member to the next, as the one that binds comes first. Outside metals each face has its own zero, its vacuum level, so a change of binding energy between faces includes that of their potentials, and spectra wouldn't show it as it stands. Members can differ in their site and coverage, and their own records have the known errors."], "members": [{"member": "SiMe4", "note": "2p3/2 of Si in SiMe4, bonded to 4 C; its sort is unchecked against measurements", "r²SCAN": 106.66, "HSE06": 106.7, "PBEsol": 106.63}, {"member": "SiMe3Cl", "note": "2p3/2 of Si in SiMe3Cl, bonded to 3 C and Cl; its sort is unchecked against measurements", "r²SCAN": 107.45, "HSE06": 107.53, "PBEsol": 107.37}, {"member": "SiCl4", "note": "2p3/2 of Si in SiCl4, bonded to 4 Cl, and to N of the surface; its own record has a doubt; its sort is unchecked against measurements. Its energy was slow to settle, probably as electrons drifted into a level that the hole pulls down, so every functional's value may include some or all of that transfer.", "HSE06": 110.15, "PBEsol": 109.58}]}, {"quantity": "shift of the named atom's line from the free molecule's, in eV", "methods_and_checks": ["Plane-wave PAW DFT in VASP 6.6.1, as the difference of total energies with and without a core hole, corrected on a surface for the hole's periodic images. Each functional takes the same structure, which r²SCAN+rVV10 in our DFT code relaxed, mostly from a learned potential's proposal. Each element's binding energies are tied to one measured line, so the functionals' agreement on their size shows little, and it's their changes between members that test them. The runs have a frozen core, and on our test molecules r²SCAN's 2p shifts of Al, Si, P and S were on average 6 to 7% larger than all-electron PySCF's, by up to 0.6 eV, and some metals' were off by as large a share or more. A small shift whose initial- and final-state parts nearly cancel can be off by a larger one. A member with unlike atoms of an element gives the sort that its note names. Unless the quantity names an element, that atom can be of another element from one member to the next, as the one that binds comes first. Outside metals each face has its own zero, its vacuum level, so a change of binding energy between faces includes that of their potentials, and spectra wouldn't show it as it stands. Members can differ in their site and coverage, and their own records have the known errors."], "members": [{"member": "SiMe4", "note": "2p3/2 of Si in SiMe4, bonded to 4 C; counted from free SiMe4's Si bonded to 4 C; its sort is unchecked against measurements", "r²SCAN": 0.96, "HSE06": 0.98, "PBEsol": 0.89}, {"member": "SiMe3Cl", "note": "2p3/2 of Si in SiMe3Cl, bonded to 3 C and Cl; counted from free SiMe3Cl's Si bonded to 3 C and Cl; its sort is unchecked against measurements", "r²SCAN": 0.54, "HSE06": 0.58, "PBEsol": 0.47}, {"member": "SiCl4", "note": "2p3/2 of Si in SiCl4, bonded to 4 Cl, and to N of the surface; counted from free SiCl4's Si bonded to 4 Cl; its own record has a doubt; its sort is unchecked against measurements. Its energy was slow to settle, probably as electrons drifted into a level that the hole pulls down, so every functional's value may include some or all of that transfer.", "HSE06": -0.13, "PBEsol": -0.41}]}, {"quantity": "C 1s binding energy from the clean face's vacuum level, in eV", "methods_and_checks": ["Plane-wave PAW DFT in VASP 6.6.1, as the difference of total energies with and without a core hole, corrected on a surface for the hole's periodic images. Each functional takes the same structure, which r²SCAN+rVV10 in our DFT code relaxed, mostly from a learned potential's proposal. Each element's binding energies are tied to one measured line, so the functionals' agreement on their size shows little, and it's their changes between members that test them. The runs have a frozen core, and on our test molecules r²SCAN's 2p shifts of Al, Si, P and S were on average 6 to 7% larger than all-electron PySCF's, by up to 0.6 eV, and some metals' were off by as large a share or more. A small shift whose initial- and final-state parts nearly cancel can be off by a larger one. A member with unlike atoms of an element gives the sort that its note names. Unless the quantity names an element, that atom can be of another element from one member to the next, as the one that binds comes first. Outside metals each face has its own zero, its vacuum level, so a change of binding energy between faces includes that of their potentials, and spectra wouldn't show it as it stands. Members can differ in their site and coverage, and their own records have the known errors."], "members": [{"member": "SiMe4", "note": "1s of C in SiMe4, bonded to 3 H and Si, and to Si of the surface; its sort is unchecked against measurements", "r²SCAN": 290.36, "HSE06": 290.37, "PBEsol": 290.4}, {"member": "SiMe3Cl", "note": "1s of C in SiMe3Cl, bonded to 3 H and Si; its sort is unchecked against measurements", "r²SCAN": 290.13, "HSE06": 290.17, "PBEsol": 290.14}], "agreement": {"margin": 0.1, "all methods": {"on_each_member's_sign": {"agree": 2, "disagree": 0}, "on_each_pair's_order": {"agree": 1, "disagree": 0}}, "HSE06 against r²SCAN": {"on_each_member's_sign": {"agree": 2, "disagree": 0}, "on_each_pair's_order": {"agree": 1, "disagree": 0}, "mean_difference": 0.025, "mean_absolute_difference_as_percent_of_the_mean_size": 0.0, "mean_absolute_difference_in_changes_between_members_as_percent_of_their_mean_size": 13.0}, "PBEsol against r²SCAN": {"on_each_member's_sign": {"agree": 2, "disagree": 0}, "on_each_pair's_order": {"agree": 1, "disagree": 0}, "mean_difference": 0.025, "mean_absolute_difference_as_percent_of_the_mean_size": 0.0, "mean_absolute_difference_in_changes_between_members_as_percent_of_their_mean_size": 13.0}}}, {"quantity": "shift from the substrate's own line, of a surface atom that the species has changed, in eV", "methods_and_checks": ["Plane-wave PAW DFT in VASP 6.6.1, as the difference of total energies with and without a core hole, corrected on a surface for the hole's periodic images. Each functional takes the same structure, which r²SCAN+rVV10 in our DFT code relaxed, mostly from a learned potential's proposal. Each element's binding energies are tied to one measured line, so the functionals' agreement on their size shows little, and it's their changes between members that test them. The runs have a frozen core, and on our test molecules r²SCAN's 2p shifts of Al, Si, P and S were on average 6 to 7% larger than all-electron PySCF's, by up to 0.6 eV, and some metals' were off by as large a share or more. A small shift whose initial- and final-state parts nearly cancel can be off by a larger one. A member with unlike atoms of an element gives the sort that its note names. Unless the quantity names an element, that atom can be of another element from one member to the next, as the one that binds comes first. Outside metals each face has its own zero, its vacuum level, so a change of binding energy between faces includes that of their potentials, and spectra wouldn't show it as it stands. Members can differ in their site and coverage, and their own records have the known errors."], "members": [{"member": "SiMe4", "note": "2p3/2 of surface Si bonded to 3 N, and to C of the species; its sort is unchecked against measurements", "r²SCAN": 0.02, "HSE06": 0.07, "PBEsol": 0.02}, {"member": "SiMe3Cl", "note": "2p3/2 of surface Si bonded to 3 N, and to Cl of the species; its sort is unchecked against measurements", "r²SCAN": 0.45, "HSE06": 0.52, "PBEsol": 0.42}, {"member": "SiCl4", "note": "2p3/2 of surface Si bonded to 3 N, and to Cl of the species; the mean of 2 at 0.27 and 1 at 1.44 in r²SCAN; its sort is unchecked against measurements", "r²SCAN": 0.66, "HSE06": 0.74, "PBEsol": 0.62}], "agreement": {"margin": 0.1, "all methods": {"on_each_member's_sign": {"agree": 2, "disagree": 0, "too_close_to_tell": 1}, "on_each_pair's_order": {"agree": 3, "disagree": 0}}, "HSE06 against r²SCAN": {"on_each_member's_sign": {"agree": 2, "disagree": 0, "too_close_to_tell": 1}, "on_each_pair's_order": {"agree": 3, "disagree": 0}, "mean_difference": 0.0667, "mean_absolute_difference_as_percent_of_the_mean_size": 17.7, "mean_absolute_difference_in_changes_between_members_as_percent_of_their_mean_size": 4.7}, "PBEsol against r²SCAN": {"on_each_member's_sign": {"agree": 2, "disagree": 0, "too_close_to_tell": 1}, "on_each_pair's_order": {"agree": 3, "disagree": 0}, "mean_difference": -0.0233, "mean_absolute_difference_as_percent_of_the_mean_size": 6.2, "mean_absolute_difference_in_changes_between_members_as_percent_of_their_mean_size": 6.3}}}, {"quantity": "Cl 2p3/2 binding energy from the clean face's vacuum level, in eV", "methods_and_checks": ["Plane-wave PAW DFT in VASP 6.6.1, as the difference of total energies with and without a core hole, corrected on a surface for the hole's periodic images. Each functional takes the same structure, which r²SCAN+rVV10 in our DFT code relaxed, mostly from a learned potential's proposal. Each element's binding energies are tied to one measured line, so the functionals' agreement on their size shows little, and it's their changes between members that test them. The runs have a frozen core, and on our test molecules r²SCAN's 2p shifts of Al, Si, P and S were on average 6 to 7% larger than all-electron PySCF's, by up to 0.6 eV, and some metals' were off by as large a share or more. A small shift whose initial- and final-state parts nearly cancel can be off by a larger one. A member with unlike atoms of an element gives the sort that its note names. Unless the quantity names an element, that atom can be of another element from one member to the next, as the one that binds comes first. Outside metals each face has its own zero, its vacuum level, so a change of binding energy between faces includes that of their potentials, and spectra wouldn't show it as it stands. Members can differ in their site and coverage, and their own records have the known errors."], "members": [{"member": "SiMe3Cl", "note": "2p3/2 of Cl in SiMe3Cl, bonded to Si, and to Si of the surface; its sort is unchecked against measurements", "r²SCAN": 206.32, "HSE06": 206.3, "PBEsol": 206.27}, {"member": "SiCl4", "note": "2p3/2 of Cl in SiCl4, bonded to Si, and to Si of the surface; the mean of 1 at 206.14 and 2 at 206.62 in r²SCAN; its sort is unchecked against measurements", "r²SCAN": 206.46, "HSE06": 206.45, "PBEsol": 206.39}], "agreement": {"margin": 0.1, "all methods": {"on_each_member's_sign": {"agree": 2, "disagree": 0}, "on_each_pair's_order": {"agree": 1, "disagree": 0}}, "HSE06 against r²SCAN": {"on_each_member's_sign": {"agree": 2, "disagree": 0}, "on_each_pair's_order": {"agree": 1, "disagree": 0}, "mean_difference": -0.015, "mean_absolute_difference_as_percent_of_the_mean_size": 0.0, "mean_absolute_difference_in_changes_between_members_as_percent_of_their_mean_size": 7.1}, "PBEsol against r²SCAN": {"on_each_member's_sign": {"agree": 2, "disagree": 0}, "on_each_pair's_order": {"agree": 1, "disagree": 0}, "mean_difference": -0.06, "mean_absolute_difference_as_percent_of_the_mean_size": 0.0, "mean_absolute_difference_in_changes_between_members_as_percent_of_their_mean_size": 14.3}}}]}